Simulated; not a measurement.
{"formula": "Tm2Co7B3", "space_group": "P6/mmm", "property": "Bader charges", "method": {"name": "r²SCAN, with Bader's analysis of the density", "program": "our DFT code", "known_error": "In our tests on ten compounds of lanthanides with 4f in the core, our DFT code's charge on the lanthanide was 0.03 to 0.08 e higher than VASP's, and no other element's differed by more."}, "notes": ["A Bader charge is not an oxidation state: in a salt it's usually smaller, and in an alloy it also counts how the atoms share the space.", "Our own script averages the atoms' charges, and gives any maximum of the density on a bond between two like atoms of a non-metal or metalloid to those atoms.", "Electrons between the atoms, as in an electride, count as an atom's unless the density has a maximum there.", "The remaining notes are on the crystal's structure and ground state.", "Tm is calculated as trivalent, with its 4f electrons held in the core, so their moment and levels are left out. Its PAW file is pslibrary's, regenerated with an added f projector that was set by agreement with VASP.", "r²SCAN puts the magnetic metals Cr, Fe and Co too low in energy beside many of their compounds, so one that has been made can seem unstable, most of all where that element is among its competing phases.", "r²SCAN can give a metal moments that are too large, or that the real one lacks, and can choose the wrong order."], "caution": "The crystal's structure or ground state is in some doubt; see the notes after the results.", "structure": {"cell": {"a": 4.981, "c": 12.573}, "sites": [["Tm", "1a", 0, 0, 0], ["Tm", "1b", 0, 0, 0.5], ["Tm", "2e", 0, 0, 0.2637], ["Co", "2c", "1/3", "2/3", 0], ["Co", "6i", 0.5, 0, 0.1531], ["Co", "6i", 0.5, 0, 0.3849], ["B", "2d", "1/3", "2/3", 0.5], ["B", "4h", "1/3", "2/3", 0.2705]], "relaxed_in": "r²SCAN", "starting_structure": "a calculated one from the Materials Project"}, "values": {"mean_charges_e": {"Tm": 1.58, "Co": -0.24, "B": -0.48}, "mean_basin_volumes_Å3": {"Tm": 13.6, "Co": 11.9, "B": 8.2}}, "ground_state": {"method": "r²SCAN", "program": "our DFT code", "energy_above_hull_meV_per_atom": 23, "magnetic_order_without_4f_moments": "ferromagnetic", "kind_of_order_is_decided_in_this_method": false}, "notes_on_the_results": {"notes": ["The remaining notes are on the crystal's structure and ground state.", "The magnetic order is undecided, since the lowest states are too close to rank with confidence."]}, "run_times": {"this_property": ["Our DFT code, r²SCAN single point with Bader charges (24 atoms, 400 k-points, spin-polarised): 73 s on 16 vCPUs (AMD EPYC)."]}}